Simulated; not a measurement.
{"formula": "Zn2V2O7", "space_group": "C2/c", "property": "point defect", "of": {"defect": "Pm on Zn's site"}, "method": {"name": "r²SCAN supercell at one k-point, searched from several starting structures in PBEsol, relaxed in VASP, given its energies by single points in our DFT code, corrected for its size, and set against HSE06's band edges, with the 4f electrons of Pm held in the core, as many as Pm³⁺ has", "program": "VASP 6.6.1 for the supercells' structures, with our DFT code for their energies, our DFT code for the band edges and the permittivity, and pydefect 0.10.1 for the correction", "known_error": "This sort of defect wasn't checked systematically, but donors' levels deeper than 0.1 eV were 0.4 eV from measured ones on average, and anion vacancies' 0.6 eV; any level at which the 4f shell of Pm gains or loses an electron is missing, and so is any charge that needs one; formation energies were 0.5 eV off for Schottky and Frenkel pairs, nearly all in halides, and a like calculation of neutral oxygen vacancies was 0.8 eV off. All those tests but the oxygen vacancies' had VASP's energies for the supercells, and not our DFT code's. The cells weren't relaxed again in our DFT code, which would usually change the energies only slightly. A capture's relaxation and emission peak are more sensitive to that."}, "notes": ["Charges from +1 to −1 were calculated, in a supercell of 88 atoms whose images lie 10.1 Å apart. There, at one mean-value k-point, away from Γ, VASP relaxed eight defect structures with PBEsol, and then, with r²SCAN, the best at each charge that the defect held. A relaxation stops, often at its first step in the second functional, once it is predicted to gain under 4 meV more in the first or 8 meV in the second, and that gain is counted. One that runs out of steps may have up to 50 meV left. The size correction (after Kumagai and Oba) uses a static permittivity of 8.7 to 10.6 by axis.", "Only the nearest neighbours are listed, so longer bonds may be left out. In such a compound of V, HSE06's gap may be too wide as well as too narrow, and the levels' depths err with it. The edges' error also passes into the formation energies of charged states, and of those with a shallow or localised carrier.", "The remaining notes are on the crystal's structure and ground state.", "In our tests on thirteen oxides of pentavalent V, the gap in r²SCAN was from 13% narrower than the measured one to 30% wider, and more often wider."], "caution": "Some of these results are doubtful; see the notes after them.", "values": {"host_band_gap_eV": 4.04, "stable_charges": [1, 0], "further_charges_may_be_stable": true, "transition_levels": [{"charges": "+1/0", "above_valence_band_eV": 3.03, "below_conduction_band_eV": 1.0, "kind": "electron localised at the defect"}], "formation_energy_with_fermi_level_at_valence_band_top_eV": {"+1": -1.26, "0": 1.78}, "formation_energy_with_fermi_level_in_mid_gap_eV": 0.76, "growth_for_these_energies": {"favours_the_defect": "most", "chemical_potentials_from_elements_at_0_K_eV": {"Pm": -7.13, "Zn": -1.01}, "in_equilibrium_with": ["solid Zn₃V₂O₈ from the Materials Project", "solid V₅O₉", "solid PmVO₄ (structure by analogy)"]}, "unpaired_electrons_outside_4f_shells": {"+1": 0, "0": 1}, "capture_of_a_carrier": {"charge_before": 0, "captures": "hole", "zero_phonon_line_eV": 3.03, "relaxation_energy_eV": 0.81, "mean_phonon_energy_meV": 82, "huang_rhys_factor": 9.9, "classical_barrier_to_nonradiative_capture_eV": 1.53, "emission_peak_if_radiative_eV": 2.22, "emission_width_at_300_K_eV": 0.63}}, "structure": {"cell": {"a": 7.47, "b": 8.262, "c": 10.1, "beta": 111.62}, "sites": [["Zn", "8f", 0.1773, 0.0744, 0.4791], ["V", "8f", 0.2436, 0.255, 0.7936], ["O", "4e", 0, 0.6879, 0.25], ["O", "8f", 0.1108, 0.096, 0.105], ["O", "8f", 0.2156, 0.2703, 0.3618], ["O", "8f", 0.2169, 0.4163, 0.1143]], "relaxed_in": "r²SCAN", "starting_structure": "a calculated one from the Materials Project"}, "ground_state": {"method": "r²SCAN", "program": "our DFT code", "energy_above_hull_meV_per_atom": 0, "magnetic_order": "none"}, "notes_on_the_results": {"notes": ["Aligned by the mean electrostatic potential, HSE06's valence-band top lies 0.78 eV below r²SCAN's, and its conduction-band bottom 0.50 eV above r²SCAN's, whose gap is 2.76 eV with the supercell's settings. Unless it is said below, a deep level stays put while those edges move, so its depth changes by that edge's shift.", "The formation energies and levels are from single points in our DFT code with r²SCAN, at the same k-point, on the structures that VASP relaxed: the perfect cell's and the defect's at a charge of +1, and also as the trapped electron distorts it. The elements' energies are our DFT code's too, as the chemical potentials are. The structures, the spins, the orbitals that decide which states count and the relaxation that follows a capture are VASP's. So are r²SCAN's own gap and band edges above, and the energy by which the perfect crystal traps a carrier, which therefore compares only roughly with the energies here. Our DFT code holds the 4f electrons of Pm in the core too, with an f projector that was set by agreement with VASP.", "At the level (+1/0) the electron is localised on a single V (one with 4 O neighbours). Its energy is taken from the orbital that it fills, in the distorted cell with that orbital empty, since r²SCAN would spread it out, and moves with the conduction-band bottom from r²SCAN to HSE06. It isn't known whether the defect can turn negative, since no starting structure put a second electron into the first one's distortion.", "At a charge of +1, it has 7 O at 2.21 to 2.59 Å, where Zn had 5 O at 1.94 to 2.09 Å, and lies 0.8 Å off the site. At a charge of 0 the defect has the localised electron. 75% of its orbital is on one V, with 7% on one O nearby. The V's 4 bonds to O, of 1.66 to 1.81 Å, lengthen by between 0.03 and 0.10 Å.", "At a charge of 0 the defect can capture a hole from the valence-band top, which frees 3.03 eV. The atoms then move, by 2.8 amu^½ Å in mass-weighted distance, and give 0.81 eV to phonons, so the emission peaks at 2.22 eV. Of that relaxation, 0.24 eV is the correction for the cell's size, mostly for the ions' polarisation beyond it. The motion and its forces are only those within the cell. By the forces that set off that motion, the phonons' mean energy is 82 meV, and so the Huang–Rhys factor is 9.9. That makes the band 0.61 eV wide at half its height in the cold, and 0.63 eV at 300 K. The two states' parabolas cross 1.5 eV up, which is the classical barrier to capture without light. Any error in HSE06's gap passes into these energies. Stiff modes rule the phonons' mean energy, so the Huang–Rhys factor is a lower bound. This isn't the light of a transition within Pm's own d or f shells, which wasn't calculated. In our tests in GaN, this method's emission peaks were 0.15 to 0.9 eV too low.", "The 4f electrons of Pm are held in the core, so any band edge, level or trapping that they would bring is left out. At a charge of −1 the extra electrons spread widely from each of the search's usual starting structures that settled in PBEsol, whose conduction band lies too low. So four distorted starting structures were relaxed again at a k-point where that band lies 0.11 eV higher. None gave a settled structure with those electrons localised in the gap. A DX centre isn't ruled out.", "By this method an electron also traps itself in the perfect crystal, by 0.33 eV, so no more than the rest of its depth binds it to the defect.", "O₂ is taken as no richer than at 1000 K and 1 bar, and all else is at 0 K. With the Fermi level less than 1.26 eV above the valence-band top its energy is below zero, so it would form until it had pushed the Fermi level back."]}, "run_times": {"this_property": ["Our DFT code, r²SCAN single point, 2 runs: 11 s (22 atoms, 30 k-points) and 28 s (88 atoms, 1 k-point) on 4 vCPUs.", "Our DFT code, r²SCAN single point, 2 runs (88 atoms, 1 k-point, charged cell): 14 to 16 s each on 16 vCPUs (Intel Xeon).", "Our DFT code, HSE06 single point with band energies (22 atoms, 30 k-points, bands at 2 k-points): 1.9 min on 16 vCPUs (AMD EPYC).", "Our DFT code, r²SCAN single point with band energies, 2 runs (22 atoms, 75 k-points): 13 s (bands at 4 k-points) and 36 s (bands at 14 k-points) on 4 vCPUs.", "Our DFT code, r²SCAN DFPT Γ-point phonons, permittivity and Born charges with their ground state (22 atoms, 48 k-points, further k-points of its own for the field's response): 45 s on 16 vCPUs (AMD EPYC).", "pydefect, finite-size charge corrections, 14 runs: 2 to 3 s each on 4 vCPUs, summing to 33 s.", "Its runs, timed or not, include those on the perfect crystal, and any on an element, but not those behind its hull of competing phases."]}}